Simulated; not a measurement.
{"formula": "HfMnRh4Zn2", "space_group": "P4/mmm", "property": "altermagnetism and spin splitting", "method": {"name": "r²SCAN", "program": "dft", "known_error": "Its classing of a given order agreed with a second analysis for all 137 antiferromagnets in our tests, so it is as sure as the calculated order and structure."}, "notes": ["In the calculated order, spins are opposed in half of the Mn–Mn pairs at 4.33 Å and in all at 6.12 Å. The real crystal's pattern can be another.", "The values leave out spin–orbit coupling.", "The remaining notes are on the crystal's structure and ground state.", "r²SCAN can give a metal moments that are too large, or that the real one lacks, and can choose the wrong order."], "values": {"is_altermagnet": false, "largest_spin_moment_within_a_sphere_μB": 3.86}, "structure": {"cell": {"a": 4.327, "c": 6.121}, "sites": [["Hf", "1a", 0, 0, 0], ["Mn", "1d", 0.5, 0.5, 0.5], ["Rh", "4i", 0, 0.5, 0.2585], ["Zn", "1b", 0, 0, 0.5], ["Zn", "1c", 0.5, 0.5, 0]], "relaxed_in": "r²SCAN", "starting_structure": "a calculated one from the Open Quantum Materials Database"}, "ground_state": {"method": "r²SCAN", "program": "dft", "energy_above_hull_meV_per_atom": 0, "magnetic_order": "antiferromagnetic"}, "notes_on_the_results": {"notes": ["It isn't an altermagnet, since a translation takes one spin's atoms to the other's, which makes the two spins' bands the same at every k-point. None of the orders that were searched is one."]}}